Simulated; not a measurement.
{"reaction": "Hf(nPr)4 → Hf(nPr)3 + nPr", "what": "Loss of nPr from tetrapropylhafnium as a radical, in the gas", "ligands": {"nPr": "propyl"}, "about": "Each species is calculated as one uncharged molecule in vacuum, in its lowest form found, whatever its form in a real solid, liquid or vapour. Molecules are chosen to fill series, and some have never been made.", "series": ["Loss of nPr from M(nPr)4 as a radical, in the gas", "Loss of X from HfX4 as a radical, in the gas", "Loss of nPr from Hf(nPr)Z3 as a radical, in the gas"], "method": {"program": "The DFT code, in Gaussian basis sets, with all electrons and scalar relativity (X2C).", "structures": "Shapes, conformers and spins were searched with the learned potential OrbMol-v2. The lowest few of each spin were then relaxed in PBE0-D3(BJ), which also gave the harmonic vibrations. That used x2c-TZVPPall on C and H, and the energies' basis on other atoms.", "energies": "Single points on those structures, each with a search for lower electronic states, in x2c-TZVPPall (quadruple zeta from K on) with added diffuse functions, and with no counterpoise correction. Open shells are unrestricted, and so is a singlet where that lowers it. Each species has the spin that is lowest in ωB97M-V, which is the main method. ωB97M(2) is a double hybrid. Its second-order term can fail badly for a partly filled d shell, above all in the first row.", "CCSD(T)": "On restricted Hartree–Fock orbitals, in x2c-TZVPPall, plus MP2's change on going to x2c-QZVPPall with added diffuse functions. Hf to Hg instead have cc-pwCVTZ-PP and cc-pwCVQZ-PP, with core potentials. The valence is correlated, with any shells just under it, and the rest is frozen. It isn't extrapolated to a complete basis.", "thermal_terms": "An ideal gas at 1 bar, of rigid rotors with PBE0-D3(BJ)'s unscaled harmonic vibrations. The entropy of modes under about 100 cm⁻¹ is damped by Grimme's formula. Only one conformer counts, so entropies and free energies of floppy molecules are rough. All the methods share these terms, and the spin–orbit shift.", "charges_and_bond_orders": "Intrinsic charges and spin populations come from the DFT code's own form of intrinsic atomic orbitals, and bond orders are Wiberg–Mayer indices in similar orbitals.", "spin_orbit_coupling": "Its shift is that of self-consistent two-component PBE0, in a triple-zeta basis with spin–orbit core potentials on heavy atoms. A light degenerate radical has its first-order lowering instead, and a free F, Cl or Br atom has its hydride's shift plus that lowering (an atom's from the DFT code's built-in PBE atom)."}, "check_against_measurements": "This reaction counts as unchecked, as the check had too few cases like it. On 30 measured transition metals' bond enthalpies (nearly all to F, Cl or methyl, and none of them to Zr or Hf), ωB97M-V is off by a mean of 18 kJ/mol (4.8%), and passes the marks that were set beforehand.", "check_of_the_search": "Of 139 random reactions that were searched again, with 2.5 times the effort and other random starts, 0 of 263 species and 2 of 32 saddles came out over 4 kJ/mol lower. The largest fall in a barrier was 41 kJ/mol (13%). The reaction enthalpies moved by a mean of 0.1 kJ/mol (0.04%). That leaves out 1 whose repeat hadn't ended.", "products_less_reactants": {"enthalpy_at_298_K_kJ_per_mol": {"ωB97M-V": 328.1, "PBE0-D3(BJ)": 308.2, "r²SCAN-D4": 296.0, "ωB97M(2)": 327.4, "CCSD(T)": 324.7}, "agreement": "The 5 values agree on its sign. They span 32 kJ/mol, or 10% of ωB97M-V's.", "its_parts_kJ_per_mol": {"ωB97M-V electronic energy": 338.9, "spin–orbit shift": -0.1, "PBE0-D3(BJ) zero-point energy": -12.8, "heating to 298 K": 2.1}, "PBE0-D3(BJ)_entropy_at_298_K_J_per_mol_K": 203, "ωB97M-V_Gibbs_energy_at_1_bar_kJ_per_mol": {"298 K": 267, "500 K": 225, "700 K": 182}, "D3(BJ)_dispersion's_part_of_PBE0's_value_kJ_per_mol": 21.8}, "the_broken_bond_in_PBE0-D3(BJ)": {"ligand": "nPr", "distances_Å": {"Hf–C": 2.21}, "bond_order": 0.86, "relaxed_force_constant_N_per_m": 183, "ligand's_intrinsic_charge_e": -0.36, "ligand's_Bader_charge_e": -0.56, "electronic_energy_to_part_the_unrelaxed_fragments_kJ_per_mol": 365, "their_relaxation_afterwards_kJ_per_mol": {"the rest": -7, "the ligand": -39}}, "ceilings_on_the_rate": {"method": "A rough ceiling, as no path was searched: the equilibrium constant, times the rate at which the two products would rejoin if every collision of hard spheres 5 Å across did so, and at most kT/h. A barrier to rejoining, a change of spin or the need to line up makes the real rate lower, perhaps by powers of ten. It's the forward rate alone, in the high-pressure limit, so a small molecule at a reactor's pressure can be far slower, and a surface far faster. The rates aren't checked against measurements, and an error of 10 kJ/mol changes one 8-fold at 300 °C. The methods share their entropies, whose error can be tenfold too, and isn't in the spread.", "200 °C": {"log10_of_the_rate_per_s": {"ωB97M-V": -15.6, "PBE0-D3(BJ)": -13.4, "r²SCAN-D4": -12.1, "ωB97M(2)": -15.6, "CCSD(T)": -15.3}, "spread_across_methods_in_powers_of_ten": 3.5, "in_ωB97M-V": {"set_by": "the products' parting", "ΔH_kJ_per_mol": 327, "log10_of_the_prefactor_of_exp(−ΔH/RT)_per_s": 20.5}}, "300 °C": {"log10_of_the_rate_per_s": {"ωB97M-V": -9.3, "PBE0-D3(BJ)": -7.5, "r²SCAN-D4": -6.4, "ωB97M(2)": -9.2, "CCSD(T)": -9.0}, "spread_across_methods_in_powers_of_ten": 2.9, "in_ωB97M-V": {"set_by": "the products' parting", "ΔH_kJ_per_mol": 326, "log10_of_the_prefactor_of_exp(−ΔH/RT)_per_s": 20.4}}, "400 °C": {"log10_of_the_rate_per_s": {"ωB97M-V": -4.9, "PBE0-D3(BJ)": -3.3, "r²SCAN-D4": -2.4, "ωB97M(2)": -4.8, "CCSD(T)": -4.6}, "spread_across_methods_in_powers_of_ten": 2.5, "in_ωB97M-V": {"set_by": "the products' parting", "ΔH_kJ_per_mol": 325, "log10_of_the_prefactor_of_exp(−ΔH/RT)_per_s": 20.4}}}, "species": [{"species": "Hf(nPr)4", "name": "tetrapropylhafnium", "formula": "C12H28Hf", "spin": "singlet", "starts_relaxed": {"by the learned potential": 56, "by DFT, until clearly higher": 2}, "in_PBE0-D3(BJ)": {"bonds_to_the_centre": [{"ligand": "nPr", "count": 4, "distances_Å": {"Hf–C": 2.21}, "bond_order": 0.86, "relaxed_force_constant_N_per_m": 183, "ligand's_intrinsic_charge_e": -0.36}], "angles_degrees": {"C–Hf–C": [109, 110]}, "centre's_charge_e": {"intrinsic": 1.48, "Bader": 2.26}, "dipole_moment_D": 0.17, "highest_filled_level_eV": -6.69, "orbital_gap_eV": 6.27, "zero_point_energy_kJ_per_mol": 962.8, "entropy_at_298_K_J_per_mol_K": 645, "strongest_harmonic_infrared_bands_[cm⁻¹,km/mol]": [[3012, 102], [3026, 155], [3050, 85], [3092, 186], [3114, 175]], "atoms_Å": "Hf 0.000 0.000 0.000; C -0.484 1.326 3.251; C -1.416 1.863 2.175; C -0.750 1.919 0.800; H -0.170 0.297 3.041; H -0.958 1.321 4.234; H 0.424 1.931 3.319; H -2.311 1.234 2.129; H -1.771 2.855 2.481; H 0.097 2.623 0.829; H -1.445 2.331 0.052; C 1.036 -2.185 -2.526; C 1.077 -0.715 -2.919; C 0.003 0.109 -2.206; H 1.781 -2.772 -3.066; H 1.235 -2.325 -1.457; H 0.055 -2.618 -2.733; H 2.069 -0.311 -2.689; H 0.974 -0.639 -4.008; H -0.994 -0.236 -2.527; H 0.057 1.164 -2.511; C -3.478 -0.805 -0.385; C -2.527 -1.980 -0.220; C -1.326 -1.638 0.663; H -3.845 -0.461 0.585; H -2.989 0.048 -0.867; H -4.344 -1.066 -0.996; H -3.086 -2.830 0.189; H -2.181 -2.305 -1.207; H -1.678 -1.369 1.672; H -0.687 -2.522 0.806; C 3.721 -1.720 2.098; C 2.292 -1.595 1.590; C 2.046 -0.348 0.741; H 4.425 -1.758 1.263; H 3.988 -0.857 2.713; H 3.862 -2.621 2.701; H 1.609 -1.602 2.448; H 2.041 -2.492 1.013; H 2.719 -0.353 -0.132; H 2.325 0.550 1.316"}}, {"species": "Hf(nPr)3", "name": "tripropylhafnium", "formula": "C9H21Hf", "spin": "doublet", "⟨S²⟩_in_ωB97M-V": 0.751, "starts_relaxed": {"by the learned potential": 48, "by DFT, until clearly higher": 2}, "in_PBE0-D3(BJ)": {"bonds_to_the_centre": [{"ligand": "nPr", "count": 3, "distances_Å": {"Hf–C": 2.185}, "bond_order": 0.89, "relaxed_force_constant_N_per_m": 170, "ligand's_intrinsic_charge_e": -0.37}], "angles_degrees": {"C–Hf–C": [113, 114, 118]}, "centre's_charge_e": {"intrinsic": 1.11, "Bader": 1.72}, "centre's_intrinsic_spin_population": 0.99, "dipole_moment_D": 0.14, "highest_filled_level_eV": -4.5, "orbital_gap_eV": 3.24, "zero_point_energy_kJ_per_mol": 718.4, "entropy_at_298_K_J_per_mol_K": 561, "strongest_harmonic_infrared_bands_[cm⁻¹,km/mol]": [[3015, 112], [3035, 82], [3044, 41], [3102, 100], [3114, 147]], "atoms_Å": "Hf 0.000 0.000 0.000; C -0.736 3.248 -1.814; C -1.852 2.324 -1.355; C -1.440 0.856 -1.403; H -0.440 3.020 -2.841; H -1.039 4.296 -1.779; H 0.154 3.136 -1.188; H -2.149 2.598 -0.337; H -2.738 2.503 -1.976; H -1.127 0.580 -2.422; H -2.309 0.201 -1.182; C 0.188 3.103 3.406; C -0.176 2.501 2.056; C 0.552 1.197 1.743; H -0.046 2.409 4.216; H -0.351 4.035 3.593; H 1.259 3.317 3.456; H -1.261 2.339 2.025; H 0.032 3.234 1.270; H 0.345 0.457 2.545; H 1.641 1.346 1.768; C 2.339 0.439 -2.933; C 1.913 -0.939 -2.453; C 1.704 -0.987 -0.942; H 1.580 1.191 -2.700; H 2.507 0.457 -4.012; H 3.266 0.750 -2.445; H 2.665 -1.672 -2.768; H 0.990 -1.230 -2.968; H 2.632 -0.716 -0.416; H 1.480 -2.026 -0.616"}}, {"species": "nPr", "name": "propyl radical", "formula": "C3H7", "smiles": "[CH2]CC", "spin": "doublet", "⟨S²⟩_in_ωB97M-V": 0.753}], "run_times": ["search over shapes, conformers and spins, with the learned potential OrbMol-v2, 3 runs (10 to 41 atoms): 22 to 366 s each on 4 vCPUs (AMD EPYC, Intel Xeon).", "PBE0-D3(BJ) relaxations and vibrations, in the DFT code, 2 runs (31 to 41 atoms): 501 to 960 s each on 16 vCPUs (AMD EPYC).", "single points in four functionals, with PBE0's charges and bond orders, in the DFT code, 2 runs (31 to 41 atoms): 217 to 451 s each on 16 vCPUs (AMD EPYC).", "PBE0-D3(BJ) relaxations and vibrations, in the DFT code (10 atoms): 15 s on 4 vCPUs (AMD EPYC).", "single points in four functionals, with PBE0's charges and bond orders, in the DFT code (10 atoms): 35 s on 4 vCPUs (AMD EPYC).", "PBE0 single points without and with spin–orbit coupling, in the DFT code (41 atoms): 17 s on 16 vCPUs (AMD EPYC).", "CCSD(T) in a triple-zeta basis, and MP2 in a quadruple-zeta one, in the DFT code, 2 runs (31 to 41 atoms): 106 to 159 s each on one H200.", "PBE0 single points without and with spin–orbit coupling, in the DFT code (31 atoms): 266 s on 8 vCPUs (AMD EPYC).", "PBE0 single points without and with spin–orbit coupling, in the DFT code (10 atoms): 13 s on 4 vCPUs (AMD EPYC).", "CCSD(T) in a triple-zeta basis, and MP2 in a quadruple-zeta one, in the DFT code (10 atoms): 22 s on 8 vCPUs (AMD EPYC).", "PBE0-D3(BJ) single points of the two unrelaxed fragments, in the DFT code (31 atoms): 37 s on 16 vCPUs (AMD EPYC)."]}